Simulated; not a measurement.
{"formula": "La2Si2O7", "space_group": "P-1", "property": "point defect", "of": {"defect": "C on O's site", "site": ["O", "2i", 0.2995, 0.9035, 0.9827]}, "method": {"name": "HSE06 supercell at one k-point, with the atoms relaxed from where r²SCAN left them after a search in PBEsol, and corrected for its size, with r²SCAN's changes of energy in a larger supercell of 176 atoms", "program": "VASP 6.6.1, with our DFT code for the band gap and the permittivities, and pydefect 0.10.1 for the correction", "known_error": "Only two deep acceptors' levels were checked, which were 0.06 and 0.13 eV deeper than measured; those tests had no larger supercell and no relaxation in the hybrid."}, "notes": ["The remaining notes are on the crystal's structure and ground state.", "The gap in r²SCAN is typically 20 to 30% too narrow, by our tests."], "caution": "Some of these results are doubtful; see the notes after them.", "values": {"host_band_gap_eV": 6.88, "stable_charges": [4, 3, 2, 1, 0, -1, -2], "further_charges_may_be_stable": true, "transition_levels": [{"charges": "+4/+3", "above_valence_band_eV": 2.81, "below_conduction_band_eV": 4.07}, {"charges": "+3/+2", "above_valence_band_eV": 3.0, "below_conduction_band_eV": 3.88}, {"charges": "+2/+1", "above_valence_band_eV": 3.06, "below_conduction_band_eV": 3.82}, {"charges": "+1/0", "above_valence_band_eV": 3.26, "below_conduction_band_eV": 3.62}, {"charges": "0/-1", "above_valence_band_eV": 3.5, "below_conduction_band_eV": 3.38}, {"charges": "-1/-2", "above_valence_band_eV": 3.86, "below_conduction_band_eV": 3.02}], "capture_of_a_carrier": {"charge_before": -1, "captures": "hole", "zero_phonon_line_eV": 3.5, "relaxation_energy_eV": 2.05, "mean_phonon_energy_meV": 46, "huang_rhys_factor": 45.0, "classical_barrier_to_nonradiative_capture_eV": 0.26, "emission_peak_if_radiative_eV": 1.45, "emission_width_at_300_K_eV": 0.86}}, "structure": {"cell": {"a": 6.82, "b": 6.875, "c": 12.517, "alpha": 82.84, "beta": 88.3, "gamma": 88.88}, "sites": [["La", "2i", 0.0809, 0.3337, 0.1558], ["La", "2i", 0.2377, 0.7152, 0.3517], ["La", "2i", 0.3226, 0.2631, 0.8615], ["La", "2i", 0.3692, 0.8671, 0.6394], ["Si", "2i", 0.1625, 0.8141, 0.0885], ["Si", "2i", 0.1634, 0.1942, 0.4118], ["Si", "2i", 0.2268, 0.3956, 0.6068], ["Si", "2i", 0.4302, 0.7844, 0.8962], ["O", "2i", 0.0037, 0.3266, 0.9517], ["O", "2i", 0.0182, 0.8663, 0.6546], ["O", "2i", 0.0608, 0.9817, 0.1499], ["O", "2i", 0.0766, 0.4155, 0.7086], ["O", "2i", 0.0926, 0.2832, 0.5242], ["O", "2i", 0.2937, 0.6384, 0.8385], ["O", "2i", 0.2974, 0.3521, 0.3363], ["O", "2i", 0.2995, 0.9035, 0.9827], ["O", "2i", 0.3035, 0.5971, 0.5423], ["O", "2i", 0.3085, 0.67, 0.1655], ["O", "2i", 0.3072, 0.0053, 0.447], ["O", "2i", 0.3804, 0.3151, 0.045], ["O", "2i", 0.4026, 0.2505, 0.6531], ["O", "2i", 0.4886, 0.9621, 0.8039]], "relaxed_in": "r²SCAN", "starting_structure": "a measured one from the Crystallography Open Database"}, "ground_state": {"method": "r²SCAN", "program": "our DFT code", "energy_above_hull_meV_per_atom": 0, "magnetic_order": "none"}, "notes_on_the_results": {"notes": ["Charges from +4 to −2 were calculated, in a supercell of 88 atoms whose images lie 9.6 Å apart. There, at one mean-value k-point, away from Γ, VASP relaxed 147 defect structures with PBEsol, and then, with r²SCAN, the best at each charge that the defect held. A relaxation stops, often at its first step in the second functional, once it is predicted to gain under 4 meV more in the first or 8 meV in the second, and that gain is counted. One that runs out of steps may have up to 50 meV left. The size correction (after Kumagai and Oba) uses a static permittivity of 12.8 to 15.3 by axis. Each of three sites of O had its own search through the charges. The numbers here are for the site O8, on which the defect costs least in r²SCAN, to within 0.05 eV, at a charge of 0. Of the 14 sites that O has, only three were calculated.", "VASP then relaxed the perfect cell and seven of the defect's structures in HSE06, on the same lattice. The perfect cell's atoms moved by up to 0.05 Å, which gained 0.05 eV, and the defect's structures were given the same moves beforehand. The valence-band top is the perfect cell's highest level, moved by r²SCAN's step from its k-point to the true top. The gap of 6.88 eV is HSE06's by our DFT code on r²SCAN's structure, plus the 0.04 eV by which relaxing widened it at the cell's k-point.", "With r²SCAN, VASP also relaxed the states that are stable or nearly so in a larger supercell, of 176 atoms whose images lie 13.8 Å apart, and corrected them likewise. That changed their energies by −0.02 eV at +4, −0.05 eV at +3, −0.09 eV at +2, −0.06 eV at +1, −0.04 eV at 0, −0.01 eV at −1 and −0.07 eV at −2. HSE06 wasn't run in that cell, and its energies at those charges are given the same changes.", "As the Fermi level rises through the gap, the defect's charge goes from +4 to +3, then +2, then +1, then 0, then −1, then −2. (+4/+3) lies 2.81 eV above the valence-band top and 4.07 eV below the conduction-band bottom. (+3/+2) lies 3.00 eV above the valence-band top and 3.88 eV below the conduction-band bottom. (+2/+1) lies 3.06 eV above the valence-band top and 3.82 eV below the conduction-band bottom. (+1/0) lies 3.26 eV above the valence-band top and 3.62 eV below the conduction-band bottom. (0/−1) lies 3.50 eV above the valence-band top and 3.38 eV below the conduction-band bottom. (−1/−2) lies 3.86 eV above the valence-band top and 3.02 eV below the conduction-band bottom.", "Counting from the valence-band top, the study from r²SCAN's energies, in HSE06's gap of 6.84 eV on r²SCAN's structure, has (+4/+3) at 2.70 eV; (+3/+1) at 2.89 eV; (+1/0) at 3.17 eV; (0/−1) at 3.22 eV; (−1/−2) at 3.93 eV.", "At a charge of −2, it has 2 Si at 1.75 Å and 1 La at 2.49 Å, where O had 2 Si at 1.66 Å, and lies 0.4 Å off the site. At a charge of −1, with one unpaired electron and 71% of the atoms' spin on one C, it has 2 Si at 1.78 Å and 1 La at 2.54 Å, where O had 2 Si at 1.66 Å. At a charge of 0, it has 1 O at 1.59 Å and 2 Si at 1.81 to 1.85 Å, where O had 2 Si at 1.66 Å, and lies 0.7 Å off the site, and one O atom has moved 0.8 Å towards the defect's site. At a charge of +1, with one unpaired electron and 81% of the atoms' spin on one C and one O, it has 1 O at 1.37 Å and 1 Si at 1.81 Å, where O had 2 Si at 1.66 Å (of which 1 Si is now 1.86 Å away), and lies 1.0 Å off the site, and one Si atom has moved 1.0 Å off its site. At a charge of +2, it has 1 O at 1.26 Å and 1 Si at 1.85 Å, where O had 2 Si at 1.66 Å (of which 1 Si is now 1.90 Å away), and lies 1.0 Å off the site, and one Si atom has moved 1.2 Å off its site.", "The defect's own relaxation in HSE06 gained 0.09 eV at +4, 0.07 eV at +3, 0.04 eV at +2, 0.04 eV at +1, 0.02 eV at 0, 0.02 eV at −1 and 0.03 eV at −2.", "At a charge of −1 the defect can capture a hole from the valence-band top, which frees 3.50 eV. The atoms then move, by 7.0 amu^½ Å in mass-weighted distance, and give 2.05 eV to phonons, so the emission peaks at 1.45 eV. Of that relaxation, 0.40 eV is the correction for the cell's size, mostly for the ions' polarisation beyond it. The motion and its forces are only those within the cell. By the forces that set off that motion, the phonons' mean energy is 46 meV, and so the Huang–Rhys factor is 45. That makes the band 0.72 eV wide at half its height in the cold, and 0.86 eV at 300 K. The two states' parabolas cross 0.26 eV up, which is the classical barrier to capture without light. Any error in HSE06's gap passes into these energies. Stiff modes rule the phonons' mean energy, so the Huang–Rhys factor is a lower bound. In our one test, HSE06 put the emission of C in GaN 0.6 eV too low.", "Much of the conduction-band bottom lies on La, whose 4f levels r²SCAN misplaces, so the defect's levels are less sure than usual.", "The levels on the other sites are only for information, and are from r²SCAN's energies in the first supercell, counted from HSE06's valence-band top. On O3 it costs 0.84 eV more in mid-gap, and has (+4/+3) at 1.88 eV; (+3/+1) at 2.99 eV; (+1/−1) at 3.36 eV; (−1/−2) at 4.38 eV, though that isn't settled. On O12 it costs 0.88 eV more in mid-gap, and has (+4/+3) at 2.43 eV; (+3/+2) at 2.55 eV; (+2/+1) at 3.09 eV; (+1/−1) at 3.57 eV; (−1/−2) at 4.32 eV. On O3 the levels aren't settled, since at a charge of +3 a run didn't finish or didn't settle. So a lower state on another site may have been missed.", "No charge more positive than +4 was calculated, though it may reach one, so a level may be missing. Only the nearest neighbours are listed, so longer bonds may be left out. An element's sites are numbered in the order in which the structure lists them.", "The charges +3, +2 and +1 are stable by 0.10 eV at most, which is within this method's error, so they may not all be stable. HSE06 often makes so wide a gap too narrow, by a few tenths of an eV or, in the widest, by over 2 eV, so levels may lie further from one edge or both than is given, and one just inside the true gap may be missed."]}, "run_times": {"this_property": ["Our DFT code, r²SCAN single point (44 atoms, 16 k-points): 25 s on 4 vCPUs (Intel Xeon 6975P-C).", "Our DFT code, HSE06 single point with band energies (44 atoms, 12 k-points, bands at 8 k-points): 15 min on 16 vCPUs (AMD EPYC).", "Our DFT code, r²SCAN single point with band energies (44 atoms, 36 k-points, bands at 4 k-points): 16 s on 16 vCPUs (AMD EPYC).", "Our DFT code, r²SCAN DFPT Γ-point phonons, permittivity and Born charges with their ground state (44 atoms, 16 k-points, further k-points of its own for the field's response): 1.8 min on 16 vCPUs (AMD EPYC).", "pydefect, finite-size charge corrections, 147 runs: 2 to 4 s each on 4 vCPUs, summing to 6.5 min.", "Its runs, timed or not, include those on the perfect crystal, and the semilocal search for the defect's structures."]}}